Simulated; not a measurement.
{"formula": "Ti2TaPtN", "space_group": "P4/mmm", "property": "electric field gradients and quadrupole couplings", "method": {"name": "r²SCAN", "program": "dft", "known_error": "In our tests on 74 crystals, none a known magnet or with a U, 83 quadrupole couplings lay typically 10% from the measured ones, but small ones can be far off, and in four salts with nearly degenerate d orbitals Fe's Mössbauer splittings were mostly 1.6 to 3 times too large."}, "notes": ["The gradients are for atoms at rest. Vzz is the tensor's principal value of largest size. A coupling is the size of eQVzz/h, for the isotope's tabulated quadrupole moment Q (Stone, IAEA, INDC(NDS)-0833, 2021).", "Spin–orbit coupling is left out, which can move the gradients at and beside Ta and Pt. In our tests it moved some heavy elements' by next to nothing, and Bi's in Bi₂Se₃ by over half.", "The gradients are those of the magnetic state, whose order, uneven filling of the orbitals or slight distortion can give a site a gradient or an asymmetry that the structure's symmetry forbids. Where it makes a site's atoms differ, the largest is given. An NQR line leaves out the hyperfine field of that order, which would split it."], "caution": "Some of these results are doubtful; see the notes after them.", "structure": {"cell": {"a": 4.081, "c": 4.201}, "sites": [["Ti", "2e", 0, 0.5, 0.5], ["Ta", "1a", 0, 0, 0], ["Pt", "1c", 0.5, 0.5, 0], ["N", "1b", 0, 0, 0.5]], "relaxed_in": "r²SCAN", "starting_structure": "a calculated one from the Alexandria database"}, "values": {"sites": {"Ti": {"Vzz_1e21_V_per_m2": -7.17, "asymmetry": 0.36, "isotope": "49Ti", "quadrupole_coupling_size_MHz": 42.8, "highest_NQR_line_MHz": 9.06}, "Ta": {"Vzz_1e21_V_per_m2": -31.6, "asymmetry": 0.0, "isotope": "181Ta", "quadrupole_coupling_size_MHz": 2420, "highest_NQR_line_MHz": 519}, "Pt": {"Vzz_1e21_V_per_m2": null}, "N": {"Vzz_1e21_V_per_m2": 0.13, "asymmetry": 0.0, "Vzz_axis": "along c (towards a neighbouring Ta)", "isotope": "14N", "quadrupole_coupling_size_MHz": 0.063, "highest_NQR_line_MHz": 0.047}}}, "ground_state": {"method": "r²SCAN", "program": "dft", "energy_above_hull_meV_per_atom": 85, "magnetic_order": "ferromagnetic"}, "notes_on_the_results": {"notes": ["In 10²¹ V/m², Vzz comes out as +3.52 (asymmetry 0.00) at Pt. That isn't given as a value, since it's what is left of large parts that cancel, on which our codes have disagreed.", "By Löwdin's projections, N's p orbital along the axis of Vzz holds 1.42 electrons, and the two across it 1.42 each on average. These counts move charge from anions to cations, so they compare only between sites with like neighbours, and to about 0.03 electron. In our tests an imbalance of under 0.2 electron followed the gradient poorly.", "At Ti and Ta, a coarser mesh of k-points may change the gradient by up to a quarter, or by 0.04 × 10²¹ V/m² where it is small.", "The remaining notes are on the crystal's structure and ground state.", "DFT often gives a metal weak moments that the real one lacks, so this one's may not be real."]}, "run_times": {"this_property": ["r²SCAN single point with electric field gradients (5 atoms, 5,488 k-points, spin-polarised): 54 s on 16 vCPUs (AMD EPYC).", "r²SCAN single point with electric field gradients (5 atoms, 2,560 k-points, spin-polarised): 80 s on 4 vCPUs (AMD EPYC).", "r²SCAN single point (5 atoms, 1,152 k-points, spin-polarised): 38 s on 4 vCPUs (AMD EPYC).", "Together these used 22 vCPU-minutes."]}}